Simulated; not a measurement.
{"formula": "Hg5I2", "space_group": "C2/m", "property": "electric field gradients and quadrupole couplings", "method": {"name": "r²SCAN+rVV10", "program": "dft", "known_error": "These runs use's own PAW data, which differ from the ground state's."}, "notes": ["The gradients are for atoms at rest. Vzz is the tensor's principal value of largest size. A coupling is the size of eQVzz/h, for the isotope's tabulated quadrupole moment Q (Stone, IAEA, INDC(NDS)-0833, 2021). A site's number counts its element's sites in the structure's order.", "Spin–orbit coupling is left out, which can move the gradients at and beside Hg and I. In our tests it moved some heavy elements' by next to nothing, and Bi's in Bi₂Se₃ by over half.", "The remaining notes are on the crystal's structure and ground state.", "Without spin–orbit coupling, a narrow gap in r²SCAN+rVV10 of a compound of Sb, Te, Hg or Tl can be too wide as well as too narrow.", "With spin–orbit coupling a gap in r²SCAN+rVV10 is usually too narrow, so it needn't be nearer the real one than the gap without."], "structure": {"cell": {"a": 11.493, "b": 6.673, "c": 6.926, "beta": 124.67}, "sites": [["Hg", "2a", 0, 0, 0], ["Hg", "4e", 0.25, 0.25, 0], ["Hg", "4i", 0.1267, 0, 0.5396], ["I", "4i", 0.3929, 0, 0.628]], "relaxed_in": "r²SCAN+rVV10", "starting_structure": "a calculated one from the Alexandria database"}, "values": {"sites": {"Hg1": {"Vzz_1e21_V_per_m2": -3.97, "asymmetry": 0.14, "Vzz_axis": "at 70° to its shortest bond (to Hg)", "isotope": "201Hg", "quadrupole_coupling_size_MHz": 37.2, "highest_NQR_line_MHz": 18.7}, "Hg2": {"Vzz_1e21_V_per_m2": -5.5, "asymmetry": 0.39, "Vzz_axis": "at 52° to its shortest bond (to Hg)", "isotope": "201Hg", "quadrupole_coupling_size_MHz": 51.5, "highest_NQR_line_MHz": 26.4}, "Hg3": {"Vzz_1e21_V_per_m2": -41.8, "asymmetry": 0.13, "Vzz_axis": "along its bonds to Hg and I", "isotope": "201Hg", "quadrupole_coupling_size_MHz": 391, "highest_NQR_line_MHz": 196}, "I": {"Vzz_1e21_V_per_m2": 48.3, "asymmetry": 0.25, "isotope": "127I", "quadrupole_coupling_size_MHz": 803, "highest_NQR_line_MHz": 238}}}, "ground_state": {"method": "r²SCAN+rVV10", "program": "dft", "energy_above_hull_meV_per_atom": 17, "magnetic_order": "none"}, "notes_on_the_results": {"notes": ["We haven't compared a gradient at Hg1, Hg2 and Hg3 with measurement, so the known error doesn't cover it."]}, "run_times": {"this_property": ["r²SCAN+rVV10 single point with electric field gradients (7 atoms, 192 k-points): 40 s on 4 vCPUs (Intel Xeon)."]}}